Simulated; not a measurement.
{"formula": "Zr4Rh2N", "space_group": "Fd-3m", "property": "phonon-limited electrical resistivity", "method": {"name": "An attempt at harmonic phonons and their coupling to the electrons by linear response in r²SCAN, without spin–orbit coupling", "program": "dft", "known_error": "In our tests, several metals that have been made had an imaginary phonon in PBEsol, and of the 48 that didn't, three had one in r²SCAN."}, "values": {"resistivity_300K_microohm_cm": null}, "structure": {"origin_choice": 2, "cell": {"a": 12.393}, "sites": [["Zr", "16c", 0, 0, 0], ["Zr", "48f", 0.4421, 0.125, 0.125], ["Rh", "32e", 0.2163, 0.2163, 0.2163], ["N", "16d", 0.5, 0.5, 0.5]], "relaxed_in": "r²SCAN", "starting_structure": "a calculated one from the Materials Project"}, "ground_state": {"method": "r²SCAN", "program": "dft", "energy_above_hull_meV_per_atom": 0, "magnetic_order": "none"}, "notes_on_the_results": {"notes": ["No value is given. In r²SCAN it has an imaginary harmonic phonon, of 1.8i meV at Γ, which is small enough to be an error of the meshes or the functional. Over the three modes of that frequency, Rh has 56% of the atoms' mean square displacement and Zr 42%. Of the mean square motion between Rh and its nearest neighbours (Zr), 15% is along the bonds and the rest across them. There were 2 runs, in which the phonons' mesh, the k-points and the Fermi surface's mesh stood for supercells of the following widths. At 12, 37 and 99 Å, a calculated phonon was imaginary, at 1.8i meV. At 12, 50 and 99 Å, the same happened."]}, "run_times": {"this_property": ["r²SCAN single point, 2 runs (28 atoms): 20 s (3×3×3 k-mesh) and 55 s (6×6×6 k-mesh) on 4 vCPUs (Intel Xeon).", "r²SCAN relaxation (28 atoms, 5×5×5 k-mesh, 2 steps): 34 s on 4 vCPUs (Intel Xeon 6975P-C).", "r²SCAN DFPT electron–phonon coupling with its ground state, Boltzmann resistivity and Eliashberg equations, completed despite an imaginary phonon, 2 runs (28 atoms, 4-point q-mesh, 2,048-point fine k- and q-mesh): 2.1 h (108 k-points) and 2.8 h (256 k-points) on 60 vCPUs (Intel Xeon).", "Together these used 296 vCPU-hours."]}}